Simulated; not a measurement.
{"formula": "TaRh2Pt4", "space_group": "C2/m", "property": "optical response and colour of a metal", "method": {"name": "r²SCAN", "program": "dft", "known_error": "In our tests on 21 metals, its reflectance near 633 nm missed the measured one by 4 percentage points in the median, but by 19 to 28 in copper, TiN and AuAl₂, and in an earlier test by 38 in VN."}, "notes": ["The spectrum is that of independent particles, without local fields or spin–orbit coupling. The free electrons' damping isn't calculated, but taken as 0.1 eV. The transitions between bands are smeared by 0.1 eV, and their lifetimes, which would smooth peaks and dips, are left out.", "A reflectance is a flat surface's at normal incidence, and the colour is that of its mirror reflection in daylight. They and ε are means over polarisations. The film is free-standing and has that mean ε, and the sunlight is AM1.5G. The sphere is far smaller than the wavelength, and a value for a range is a mean over photon energy.", "The lowest plasmon is taken as the first energy at which ε₁ rises through zero with an ε₂ under 2, or under 5 if that zero is sharp."], "values": {"unscreened_plasma_energy_of_free_electrons_eV": 3.92, "least_unscreened_plasma_energy_over_polarisations_eV": 3.35, "polarisation_of_plasmon_and_onset": "in the direction in which the crystal conducts best", "lowest_plasmon_eV": null, "interband_onset_eV": null, "reflectance_percent": {"450 nm": 62, "550 nm": 66, "633 nm": 69, "650 nm": 70}, "permittivity_at_633_nm": {"ε1": -13, "ε2": 32}, "interband_ε2": {"0.5 eV": 129, "0.75 eV": 95, "1 eV": 74, "1.25 eV": 65, "1.5 eV": 51, "2 eV": 31, "3 eV": 21, "5 eV": 7.7}, "plasmonic_quality_−ε1/ε2_at_633_nm": 0.4, "colour_CIELAB": {"L*": 85, "a*": 1, "b*": 3, "C*": 3}, "sunlight_absorbed_by_an_opaque_piece_percent": 30, "daylight_through_a_10_nm_film_percent": 14, "width_of_hyperbolic_range_eV": 0.0, "absorption_of_a_small_sphere_in_water_um2_per_um3": {"400 to 700 nm": 10, "700 to 1350 nm": 2.5}, "mean_interband_ε2_from_800_to_2500_nm": 79}, "structure": {"cell": {"a": 8.732, "b": 3.912, "c": 6.246, "beta": 98.78}, "sites": [["Ta", "2a", 0, 0, 0], ["Rh", "4i", 0.2879, 0, 0.8675], ["Pt", "4i", 0.147, 0, 0.4197], ["Pt", "4i", 0.4328, 0, 0.2829]], "relaxed_in": "r²SCAN", "starting_structure": "a calculated one from the Alexandria database"}, "ground_state": {"method": "r²SCAN", "program": "dft", "energy_above_hull_meV_per_atom": 58, "magnetic_order": "none"}, "notes_on_the_results": {"notes": ["The free electrons' plasma energy is 3.92 eV (4.3 nearly perpendicular to the bc plane, 4.1 along b and 3.4 at 4° from c). The plasmon is given for light polarised in the direction in which the crystal conducts best. That polarisation's ε₁ first rises through zero at 9.10 eV, but with an ε₂ of 3.4 that is too damped to count as a plasmon. With such a loss a zero counts only if its width is under a fifth of its energy, and this one's width is 6.34 eV. That polarisation has no plasmon up to 24 eV.", "For light polarised in the direction in which the crystal conducts best, the ε₂ of the transitions between bands is already over 1 at 0.3 eV, the lowest energy that is looked at, so no onset is given.", "At 633 nm, depending on the polarisation, the reflectance runs from 67 to 72%, a contrast of 5 points.", "The absorption of a small sphere of it in water has no strong, clear peak between 0.5 and 5 eV, but rises to 65 μm² per μm³ by 5 eV. The sphere's plasmon needs ε₁ near −3.5 and a small ε₂.", "From 0.79 eV to 1.06 eV, ε₁ is negative for one polarisation and positive for another, and that is the widest of several such stretches. But to count as hyperbolic it has to be larger in size than ε₂ in both, and no such range is 0.05 eV wide. Within that stretch it comes nearest at 0.88 eV, where ε is −40 + 93i nearly perpendicular to the bc plane and 3.0 + 81i along b."]}, "run_times": {"this_property": ["r²SCAN single point with independent-particle optics (7 atoms, 576 k-points, 129 bands, k·p interpolation between the k-points): 2.6 min on 4 vCPUs (AMD EPYC)."]}}